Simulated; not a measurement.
{"formula": "TiS2", "space_group": "P-3m1", "property": "point defect", "of": {"defect": "Nb on Ti's site"}, "method": {"name": "r²SCAN+rVV10 supercell at one k-point, searched from several starting structures in PBEsol, corrected for its size, and set against HSE06's band edges", "program": "VASP 6.6.1, with our DFT code for the band edges and the permittivity, and pydefect 0.10.1 for the correction", "known_error": "Twenty donors' levels were 0.15 eV from measured ones on average, but the seven deeper than 0.1 eV were 0.4 off and the worst 1.4; formation energies were 0.5 eV off for Schottky and Frenkel pairs, nearly all in halides, and a like calculation of neutral oxygen vacancies was 0.8 eV off."}, "notes": ["Charges from +1 to −1 were calculated, in a supercell of 54 atoms whose images lie 10.2 Å apart. There, at one mean-value k-point, away from Γ, VASP relaxed eight defect structures with PBEsol, and then, with r²SCAN+rVV10, the best at each charge that the defect held. A relaxation stops, often at its first step in the second functional, once it is predicted to gain under 4 meV more in the first or 8 meV in the second, and that gain is counted. One that runs out of steps may have up to 50 meV left. The size correction (after Kumagai and Oba) uses a static permittivity of 9 to 163 by axis.", "Only the nearest neighbours are listed, so longer bonds may be left out."], "caution": "Some of these results are doubtful; see the notes after them.", "values": {"host_band_gap_eV": 0.62, "stable_charges": [1, 0], "transition_levels": [{"charges": "+1/0", "above_valence_band_eV": 0.35, "below_conduction_band_eV": 0.27}], "formation_energy_with_fermi_level_at_valence_band_top_eV": {"+1": -0.02, "0": 0.33}, "formation_energy_with_fermi_level_in_mid_gap_eV": 0.29, "growth_for_these_energies": {"favours_the_defect": "most", "chemical_potentials_from_elements_at_0_K_eV": {"Nb": -3.26, "Ti": -4.12}, "in_equilibrium_with": ["solid NbS₃ from the Materials Project", "solid TiNb₄S₈ from the Materials Project"]}, "unpaired_electrons": {"+1": 0, "0": 1}, "capture_of_a_carrier": {"charge_before": 0, "captures": "hole", "zero_phonon_line_eV": 0.35, "relaxation_energy_eV": 0.12, "mean_phonon_energy_meV": null, "huang_rhys_factor": null, "classical_barrier_to_nonradiative_capture_eV": null, "emission_peak_if_radiative_eV": 0.23, "emission_width_at_300_K_eV": 0.18}}, "structure": {"cell": {"a": 3.411, "c": 5.74}, "sites": [["Ti", "1a", 0, 0, 0], ["S", "2d", "1/3", "2/3", 0.2448]], "relaxed_in": "r²SCAN+rVV10", "starting_structure": "a measured one from the Crystallography Open Database"}, "ground_state": {"method": "r²SCAN+rVV10", "program": "our DFT code", "energy_above_hull_meV_per_atom": 0, "magnetic_order": "none"}, "notes_on_the_results": {"notes": ["Aligned by the mean electrostatic potential, HSE06's valence-band top lies 0.19 eV below r²SCAN+rVV10's, and its conduction-band bottom 0.31 eV above r²SCAN+rVV10's, whose gap is 0.12 eV with the supercell's settings. Unless it is said below, a deep level stays put while those edges move, so its depth changes by that edge's shift.", "No negative state was found to be stable in the gap (though the crossing (0/−1) lies only 0.06 eV inside the conduction band).", "At a charge of +1, it has 6 S at 2.44 to 2.47 Å, where Ti had 6 S at 2.42 Å. At a charge of 0, with one unpaired electron and 49% of the atoms' spin on one Nb and two Ti, it has 6 S at 2.37 to 2.56 Å, where Ti had 6 S at 2.42 Å.", "At a charge of 0 the defect can capture a hole from the valence-band top, which frees 0.35 eV. The atoms then move, by 1.5 amu^½ Å in mass-weighted distance, and give 0.12 eV to phonons, so the emission peaks at 0.23 eV. Of that relaxation, 0.11 eV is the correction for the cell's size, mostly for the ions' polarisation beyond it. The motion and its forces are only those within the cell. They relax too little within the cell for the phonons' energy to be told from noise, but by a classical estimate the band is 0.18 eV wide at half its height at 300 K. The two states' parabolas cross 0.12 eV up, which is the classical barrier to capture without light. Any error in HSE06's gap passes into these energies. With so little relaxation the barrier can't be told from noise either. In our tests in GaN, this method's emission peaks were 0.15 to 0.9 eV too low.", "Where Nb has a partly filled d or f shell, its levels are less sure, since r²SCAN misplaces such a shell. At a charge of −1 the extra electrons spread widely from each of the search's usual starting structures that settled in PBEsol, whose conduction band lies too low. So three distorted starting structures were relaxed again at a k-point where that band lies 0.30 eV higher. None gave a settled structure with those electrons localised in the gap. A DX centre isn't ruled out.", "These numbers aren't settled, and are only for information. With the Fermi level at the valence-band top, the formation energy came out at 1.02 eV at a charge of −1.", "With the Fermi level less than 0.02 eV above the valence-band top its energy is below zero, so it would form until it had pushed the Fermi level back.", "The remaining notes are on the crystal's structure and ground state.", "In r²SCAN+rVV10, a gap as narrow as this crystal's is often half the real one, or less."]}, "run_times": {"this_property": ["Our DFT code, r²SCAN single point, 2 runs (3 atoms): 4 s (196 k-points) and 5 s (847 k-points) on 4 vCPUs (AMD EPYC).", "Our DFT code, r²SCAN single point with band energies, 4 runs (3 atoms): from 4 s (450 k-points, bands at 6 k-points) to 6 s (450 k-points, bands at 232 k-points) on 4 vCPUs (AMD EPYC), summing to 20 s.", "Our DFT code, HSE06 single point with band energies (3 atoms, 288 k-points, bands at 3 k-points): 19 s on 16 vCPUs (AMD EPYC).", "Our DFT code, HSE06 single point (3 atoms, 288 k-points): 8 s on 16 vCPUs (AMD EPYC).", "Our DFT code, r²SCAN DFPT Γ-point phonons, permittivity and Born charges with their ground state (3 atoms, 847 k-points, 1,372-point k-mesh for the density and further k-points of its own for the field's response): 27 s on 16 vCPUs (AMD EPYC).", "pydefect, finite-size charge corrections, 11 runs: 2 to 4 s each on 4 vCPUs (AMD EPYC), summing to 34 s.", "Its runs, timed or not, include those on the perfect crystal, and any on an element, but not those behind its hull of competing phases."]}}